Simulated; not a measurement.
{"formula": "Ca2Cu3Ga6", "space_group": "P-62m", "property": "optical response and colour of a metal", "method": {"name": "r²SCAN", "program": "dft", "known_error": "In our tests on 21 metals, its reflectance near 633 nm missed the measured one by 4 percentage points in the median, but by 19 to 28 in copper, TiN and AuAl₂, and in an earlier test by 38 in VN."}, "notes": ["The spectrum is that of independent particles, without local fields or spin–orbit coupling. The free electrons' damping isn't calculated, but taken as 0.1 eV. The transitions between bands are smeared by 0.1 eV, and their lifetimes, which would smooth peaks and dips, are left out.", "A reflectance is a flat surface's at normal incidence, and the colour is that of its mirror reflection in daylight. They and ε are means over polarisations. The film is free-standing and has that mean ε, and the sunlight is AM1.5G. The sphere is far smaller than the wavelength, and a value for a range is a mean over photon energy. The dip is the lowest clear local minimum from 390 to 750 nm, and its place is only rough.", "r²SCAN puts the filled d bands of Cu too high, so any transitions from them begin too low, in a true metal by some tenths of an eV.", "The lowest plasmon is taken as the first energy at which ε₁ rises through zero with an ε₂ under 2, or under 5 if that zero is sharp. The strongest peak of energy loss can lie far higher. Over 8 eV ε₁ often grazes zero, so the plasmon can be many eV wide, and another zero could have counted. Its energy hasn't been tested against measurement."], "values": {"unscreened_plasma_energy_of_free_electrons_eV": 4.12, "least_unscreened_plasma_energy_over_polarisations_eV": 3.35, "polarisation_of_plasmon_and_onset": "along c", "lowest_plasmon_eV": 13.48, "interband_onset_eV": null, "reflectance_percent": {"450 nm": 56, "550 nm": 60, "633 nm": 64, "650 nm": 65}, "permittivity_at_633_nm": {"ε1": -8.5, "ε2": 20}, "dip_in_reflectance": {"wavelength_nm": 390, "reflectance_percent": 50}, "interband_ε2": {"0.5 eV": 44, "0.75 eV": 61, "1 eV": 72, "1.25 eV": 52, "1.5 eV": 27, "2 eV": 19, "3 eV": 11, "5 eV": 5.2}, "plasmonic_quality_−ε1/ε2_at_633_nm": 0.44, "colour_CIELAB": {"L*": 82, "a*": 0, "b*": 5, "C*": 5}, "sunlight_absorbed_by_an_opaque_piece_percent": 34, "daylight_through_a_10_nm_film_percent": 24, "width_of_hyperbolic_range_eV": 0.0, "absorption_of_a_small_sphere_in_water_um2_per_um3": {"400 to 700 nm": 17, "700 to 1350 nm": 3.4}, "mean_interband_ε2_from_800_to_2500_nm": 54}, "structure": {"cell": {"a": 7.509, "c": 4.074}, "sites": [["Ca", "2c", "1/3", "2/3", 0], ["Cu", "3g", 0.365, 0, 0.5], ["Ga", "3f", 0.1978, 0, 0], ["Ga", "3g", 0.6921, 0, 0.5]], "relaxed_in": "r²SCAN", "starting_structure": "a calculated one from the Alexandria database"}, "ground_state": {"method": "r²SCAN", "program": "dft", "energy_above_hull_meV_per_atom": 36, "magnetic_order": "none"}, "notes_on_the_results": {"notes": ["The free electrons' plasma energy is 4.12 eV (3.4 across c and 5.3 along c). The plasmon is given for light polarised along c, where the crystal conducts best. That polarisation's ε₁ first rises through zero at 0.59 eV, but with an ε₂ of 66 that is too damped to count as a plasmon. The lowest zero that is sharp, or has little loss, is the plasmon at 13.48 eV.", "Up to 8 eV, the mean ε₂ of the transitions between bands has local peaks of 72 at 1.0 eV and 14 at 3.4 eV. For light polarised along c, the ε₂ of the transitions between bands is already over 1 at 0.3 eV, the lowest energy that is looked at, so no onset is given. A clear window, in which it stays under 1 just above the plasmon, is looked for only where the plasmon lies under 5 eV.", "The absorption of a small sphere of it in water has no strong, clear peak between 0.5 and 5 eV, but rises to 99 μm² per μm³ by 5 eV. The sphere's plasmon needs ε₁ near −3.5 and a small ε₂.", "From 3.02 eV to 3.31 eV, ε₁ is negative for one polarisation and positive for another, and that is the widest of several such stretches. But to count as hyperbolic it has to be larger in size than ε₂ in both, and no such range is 0.05 eV wide. Within that stretch it comes nearest at 3.20 eV, where ε is 1.4 + 14i across c and −5.3 + 7.8i along c."]}, "run_times": {"this_property": ["r²SCAN single point with independent-particle optics (11 atoms, 396 k-points, 149 bands, k·p interpolation between the k-points): 1.9 min on 4 vCPUs (AMD EPYC)."]}}